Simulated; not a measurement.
{"formula": "Ti2Ni2Ir2GaAl", "space_group": "P-4m2", "property": "Bader charges", "method": {"name": "r²SCAN, with Bader's analysis of the density", "program": "our DFT code", "known_error": "In our tests on over 100 crystals, our DFT code's and VASP's mean charges of an element differed by 0.01 e in the median, and by about 0.3 e at most, in perchlorates, where our DFT code's match a calculation with all the electrons."}, "notes": ["A Bader charge is not an oxidation state: in a salt it's usually smaller, and in an alloy it also counts how the atoms share the space.", "Our own script averages the atoms' charges, and gives any maximum of the density on a bond between two like atoms of a non-metal or metalloid to those atoms.", "Electrons between the atoms, as in an electride, count as an atom's unless the density has a maximum there.", "The values leave out spin–orbit coupling."], "caution": "The crystal's structure or ground state is in some doubt; see the notes after the results.", "structure": {"cell": {"a": 3.921, "c": 7.002}, "sites": [["Ti", "1a", 0, 0, 0], ["Ti", "1c", 0.5, 0.5, 0.5], ["Ni", "2g", 0, 0.5, 0.2487], ["Ir", "2g", 0, 0.5, 0.7465], ["Ga", "1b", 0.5, 0.5, 0], ["Al", "1d", 0, 0, 0.5]], "relaxed_in": "r²SCAN", "starting_structure": "a calculated one from the Open Quantum Materials Database"}, "values": {"mean_charges_e": {"Ti": 1.48, "Ni": -0.46, "Ir": -2.1, "Ga": 0.28, "Al": 1.88}, "mean_basin_volumes_Å3": {"Ti": 9.0, "Ni": 13.1, "Ir": 22.7, "Ga": 12.2, "Al": 5.9}}, "ground_state": {"method": "r²SCAN", "program": "our DFT code", "energy_above_hull_meV_per_atom": 39, "magnetic_order": "none"}, "notes_on_the_results": {"notes": ["The remaining notes are on the crystal's structure and ground state.", "The crystal's relaxation moved far from the starting structure."]}, "run_times": {"this_property": ["Our DFT code, r²SCAN single point with Bader charges (8 atoms, 810 k-points): 45 s on 4 vCPUs (AMD EPYC)."]}}